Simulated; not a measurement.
{"formula": "MgFeRhO4", "space_group": "P4_122", "property": "Bader charges", "method": {"name": "r²SCAN+U (U = 2.5 eV on Fe), with Bader's analysis of the density", "program": "our DFT code", "known_error": "In our tests on over 100 crystals, our DFT code's and VASP's mean charges of an element differed by 0.01 e in the median, and by about 0.3 e at most, in perchlorates, where our DFT code's match a calculation with all the electrons."}, "notes": ["Sites are numbered by element in the order of the structure's list, and are given only where an element's atoms differ by 0.05 e or more.", "A Bader charge is not an oxidation state: in a salt it's usually smaller, and in an alloy it also counts how the atoms share the space.", "Our own script averages the atoms' charges, and gives any maximum of the density on a bond between two like atoms of a non-metal or metalloid to those atoms.", "The remaining notes are on the crystal's structure and ground state.", "In our tests on oxides, the gap in r²SCAN with a U missed measured ones by 0.5 eV on average, and was about as often too wide as too narrow.", "r²SCAN+U can choose the wrong magnetic order, or give one to a crystal that really has none."], "values": {"mean_charges_e": {"Mg": 1.76, "Fe": 1.81, "Rh": 1.37, "O": -1.23}, "charges_of_unlike_sites_e": {"O1": -1.3, "O2": -1.17}, "mean_basin_volumes_Å3": {"Mg": 4.4, "Fe": 9.8, "Rh": 11.5, "O": 12.3}}, "structure": {"cell": {"a": 5.952, "c": 8.44}, "sites": [["Mg", "4a", 0, 0.2451, 0], ["Fe", "4c", 0.2516, 0.2516, 0.375], ["Rh", "4b", 0.5, 0.2453, 0], ["O", "8d", 0.0089, 0.2531, 0.7544], ["O", "8d", 0.2523, 0.4859, 0.9916]], "relaxed_in": "r²SCAN+U (U = 2.5 eV on Fe)", "starting_structure": "a calculated one from the Open Quantum Materials Database"}, "ground_state": {"method": "r²SCAN+U", "program": "our DFT code", "energy_above_hull_meV_per_atom": 0, "magnetic_order": "antiferromagnetic"}, "run_times": {"this_property": ["Our DFT code, r²SCAN+U single point with Bader charges (28 atoms, 150 k-points, spin-polarised): 82 s on 16 vCPUs (AMD EPYC)."]}}